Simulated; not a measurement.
{"material": "amorphous Ge₃₇As₁₄Te₂₉Se₂₀", "family": "selector and phase-change alloys", "design": {"base": "Ge", "second": "Te", "second_percent": 29, "third": "As", "third_percent": 14, "fourth": "Se", "fourth_percent": 20}, "nominal_atomic_percent": {"As": 14.0, "Ge": 37.0, "Se": 20.0, "Te": 29.0}, "method": "One cell of this glass, which learned potentials quenched from the melt and DFT then relaxed. One cell's values scatter about the glass's. The melts were cooled under a load, which was chosen to bring six trial glasses near their measured densities. So fast a quench leaves more disorder than a real glass has, and the composition may really crystallise or unmix. VASP then calculated the cells in r²SCAN+rVV10 at one k-point, without spin. A cell counts as relaxed if no force is over 0.15 eV/Å. A learned potential proposes how the ions follow a strain or a field, and directions in which it slides are pinned. That can leave one cell's modulus a fifth too high. The moduli are Voigt's averages, an upper bound. Neighbours are counted within 0.4 Å of the sum of their covalent radii but not across four-membered rings, and their means are over the atoms. The mean bond length averages each kind of bond's median. The formation energy is from the elements' crystals and molecules, whose runs had their own cutoff and k-meshes, with no correction. The electrons' responses are plain r²SCAN's. The spectrum is of independent electrons on a finer mesh, with the empty bands raised by HSE06's shift. Tauc's line is fitted where α is 100,000 to 400,000 per cm. The index is at 1550 nm, from that spectrum alone. The index leaves out the defects' absorption, below the Tauc gap or under 0.25 eV in r²SCAN. A nearly gapless cell's index can be a fifth from the others'.", "check_against_measurements": {"summary": "Against measurements on chalcogenide films and glasses, this method's mean error, and its root-mean-square error in a change, were: density 3% low and 4% (32 cases, and 1 with no value); Young's modulus 14% low and 20% (32 cases); index 7% high and 11% (18 cases); dielectric constant κ 4% high and 24% (8 cases, and 2 with no value); Tauc gap 22% low and 29% (27 cases). Over amorphous materials of all sorts, they were 1% high and 2% for 50 bond lengths, and 1% high and 13% for 53 coordination numbers. Between like materials the Tauc gap did no better than predicting no change. There were too few cases to judge dielectric constant κ. No formation energy or thermal conductivity was compared.", "properties": {"density": {"bar": "met", "least_change_taken_as_resolved": "10%"}, "Young's modulus": {"bar": "missed, with an error in a change of 20%, against a bar of 13% and 44% for predicting no change", "least_change_taken_as_resolved": "22%"}, "refractive index": {"bar": "missed, with an error in a change of 11%, against a bar of 3.5% and 22% for predicting no change", "least_change_taken_as_resolved": "13%"}, "mean bond length": {"bar": "missed, with an error in a change of 2.7% among films, against a bar of 2% and 22% for predicting no change", "least_change_taken_as_resolved": "4%"}, "mean coordination number": {"bar": "missed, with an error in a change of 13% (15% among films), against a bar of 10% and 69% for predicting no change", "least_change_taken_as_resolved": "17%"}}, "failed": {"Tauc gap, between like materials": "an error in a change of 29%, against a bar of 9% and 24% for predicting no change"}}, "atoms_in_the_cell": {"As": 14, "Ge": 37, "Se": 20, "Te": 29}, "density_g_per_cm3": 5.092, "youngs_modulus_gpa": 26.681, "mean_coordination": 2.9, "mean_bond_length_angstrom": 2.537, "formation_energy_ev_per_atom": -0.007, "bulk_modulus_gpa": 18.944, "shear_modulus_gpa": 10.544, "failures": [], "structure_from_the_learned_potential": {"cubic_cell_side_angstrom": 14.289, "positions_angstrom": {"As": [[13.372, 9.009, 0.689], [14.044, 1.386, 12.059], [8.955, 3.433, 12.277], [11.69, 9.765, 2.367], [8.412, 3.156, 0.411], [2.177, 2.905, 5.692], [1.244, 13.423, 9.258], [0.513, 8.069, 2.93], [7.394, 0.287, 4.965], [13.166, 9.293, 4.295], [12.594, 2.078, 10.174], [7.01, 7.945, 9.092], [2.949, 2.972, 9.63], [5.15, 7.699, 2.234]], "Ge": [[4.659, 9.32, 5.636], [10.961, 11.848, 7.276], [13.668, 0.861, 0.222], [6.971, 12.905, 12.319], [12.653, 11.928, 4.246], [10.718, 3.947, 0.891], [6.603, 9.775, 13.492], [12.863, 2.117, 3.879], [9.925, 2.086, 5.86], [9.199, 8.764, 5.836], [1.145, 2.969, 7.952], [11.034, 0.187, 10.241], [5.204, 12.732, 8.579], [6.704, 2.67, 5.111], [14.127, 11.401, 0.386], [5.173, 13.515, 4.773], [5.542, 1.417, 1.899], [12.793, 2.776, 1.497], [4.3, 10.034, 2.116], [1.789, 2.942, 11.804], [0.077, 13.275, 11.386], [3.54, 5.79, 12.918], [9.153, 1.008, 11.686], [12.779, 0.39, 6.536], [2.965, 3.022, 14.115], [6.983, 4.187, 8.457], [4.938, 6.804, 9.776], [2.112, 9.855, 3.336], [5.755, 9.693, 7.835], [10.185, 7.805, 2.216], [14.09, 1.015, 8.56], [9.637, 8.6, 14.262], [2.3, 4.338, 2.191], [4.216, 10.532, 13.877], [1.138, 6.416, 9.294], [11.995, 8.339, 8.36], [9.998, 5.538, 7.476]], "Se": [[7.31, 10.739, 11.383], [8.938, 13.706, 13.461], [8.649, 3.956, 4.818], [10.146, 14.001, 8.004], [10.406, 10.085, 8.767], [13.969, 4.859, 8.228], [7.122, 11.542, 7.405], [3.886, 0.036, 2.946], [12.426, 13.107, 0.384], [12.136, 3.296, 5.843], [3.848, 13.719, 6.653], [5.477, 2.916, 7.168], [3.921, 10.573, 9.007], [8.337, 7.965, 3.679], [13.301, 12.112, 6.784], [4.767, 7.179, 4.543], [7.457, 6.349, 7.305], [5.189, 12.794, 13.907], [5.224, 1.898, 13.901], [1.222, 11.636, 12.713]], "Te": [[11.349, 5.606, 2.82], [7.865, 0.294, 2.427], [11.729, 7.478, 5.789], [11.151, 0.169, 3.728], [3.297, 6.298, 7.805], [2.274, 10.206, 5.905], [5.977, 4.643, 10.809], [7.766, 7.289, 12.955], [7.154, 5.44, 0.822], [0.698, 0.845, 4.772], [9.355, 3.131, 8.656], [6.93, 0.466, 10.44], [11.664, 8.914, 12.759], [1.048, 12.127, 2.602], [11.296, 4.574, 12.717], [0.934, 5.564, 11.861], [1.926, 0.598, 0.396], [9.88, 11.295, 4.965], [3.838, 8.175, 11.641], [10.768, 6.595, 9.789], [5.964, 10.992, 3.992], [5.378, 3.745, 3.123], [1.121, 5.03, 4.637], [3.244, 0.448, 10.332], [8.418, 10.716, 0.855], [0.123, 8.856, 9.139], [0.064, 4.641, 0.611], [12.049, 12.238, 10.977], [2.834, 6.844, 1.114]]}}, "structure_relaxed_by_dft": {"cubic_cell_side_angstrom": 14.326, "positions_angstrom": {"As": [[13.588, 8.991, 0.827], [14.106, 1.355, 12.066], [8.989, 3.357, 12.212], [11.748, 9.733, 2.352], [8.369, 3.158, 0.312], [2.186, 2.951, 5.72], [1.283, 13.481, 9.279], [0.473, 8.133, 3.046], [7.375, 0.264, 4.952], [13.154, 9.398, 4.363], [12.647, 1.997, 10.205], [7.016, 7.93, 9.075], [3.0, 2.991, 9.704], [5.116, 7.701, 2.209]], "Ge": [[4.678, 9.322, 5.639], [11.006, 11.926, 7.204], [13.679, 0.924, 0.185], [7.109, 12.817, 12.402], [12.612, 12.085, 4.049], [10.643, 3.97, 0.831], [6.625, 9.709, 13.563], [12.867, 2.228, 3.869], [9.98, 2.148, 5.91], [9.182, 8.843, 5.803], [1.185, 2.984, 8.012], [11.108, 0.072, 10.28], [5.272, 12.803, 8.543], [6.642, 2.636, 5.163], [14.233, 11.46, 0.437], [5.186, 13.49, 4.714], [5.542, 1.411, 1.858], [12.75, 2.845, 1.453], [4.253, 10.046, 2.11], [1.8, 2.986, 11.868], [0.106, 13.274, 11.422], [3.558, 5.793, 12.993], [9.268, 0.902, 11.76], [12.786, 0.458, 6.543], [3.02, 3.041, 14.174], [7.006, 4.176, 8.503], [4.954, 6.793, 9.816], [2.091, 9.924, 3.378], [5.772, 9.695, 7.835], [10.182, 7.789, 2.171], [14.168, 1.006, 8.537], [9.707, 8.609, 14.25], [2.146, 4.346, 2.278], [4.239, 10.608, 13.907], [1.139, 6.41, 9.376], [12.044, 8.4, 8.339], [10.036, 5.563, 7.464]], "Se": [[7.323, 10.671, 11.415], [9.105, 13.587, 13.504], [8.577, 3.945, 4.864], [10.124, 13.969, 8.073], [10.477, 10.168, 8.697], [13.99, 4.833, 8.363], [7.15, 11.542, 7.361], [3.921, 14.279, 2.849], [12.517, 13.16, 0.405], [12.096, 3.528, 5.735], [3.89, 13.808, 6.622], [5.506, 2.794, 7.306], [3.977, 10.644, 9.034], [8.344, 7.999, 3.656], [13.321, 12.256, 6.634], [4.745, 7.18, 4.523], [7.406, 6.307, 7.285], [5.472, 12.719, 14.156], [5.229, 1.856, 13.87], [1.305, 11.703, 12.789]], "Te": [[11.129, 5.517, 2.878], [7.898, 0.4, 2.426], [11.7, 7.558, 5.769], [11.167, 0.251, 3.644], [3.306, 6.325, 7.85], [2.3, 10.249, 5.941], [6.062, 4.643, 10.875], [7.834, 7.258, 12.946], [7.115, 5.46, 0.761], [0.678, 0.937, 4.816], [9.408, 3.205, 8.727], [7.005, 0.356, 10.554], [11.786, 8.877, 12.85], [1.104, 12.235, 2.665], [11.255, 4.659, 12.724], [0.923, 5.603, 11.999], [1.876, 0.667, 0.485], [9.888, 11.348, 4.915], [3.893, 8.167, 11.706], [10.791, 6.662, 9.775], [5.99, 10.962, 3.952], [5.257, 3.677, 3.16], [1.072, 5.127, 4.696], [3.288, 0.458, 10.362], [8.46, 10.717, 0.844], [0.13, 8.874, 9.16], [14.241, 4.859, 0.716], [12.125, 12.179, 11.089], [2.796, 6.849, 1.125]]}}, "run_times": ["melt and quench on a learned NEP in LAMMPS, and an anneal on PET-MAD-S 1.6, 6 runs (100 atoms): 1,151 to 1,522 s each on 4 vCPUs (AMD EPYC).", "r²SCAN+rVV10 relaxation in VASP, 6 runs (100 atoms): 358 to 1,002 s each on 16 vCPUs (AMD EPYC, Intel Xeon).", "r²SCAN response to a field in VASP, 4 runs (100 atoms): 1,507 to 4,829 s each on 16 vCPUs (AMD EPYC, Intel Xeon).", "r²SCAN+rVV10 force constants in VASP, 4 runs (100 atoms): 490 to 792 s each on 16 vCPUs (AMD EPYC).", "r²SCAN+rVV10 elastic constants in VASP, 6 runs (100 atoms): 626 to 1,110 s each on 16 vCPUs (AMD EPYC, Intel Xeon).", "HSE06 levels in VASP, 4 runs (100 atoms): 219 to 263 s each on 16 vCPUs (AMD EPYC).", "r²SCAN optical spectrum in VASP, 4 runs (100 atoms): 426 to 732 s each on 16 vCPUs (AMD EPYC)."]}